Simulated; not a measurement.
{"property": "core-level binding energies and their shifts (XPS)", "surface": "Ge(100)-(2×1), with one H on each dimer atom", "species": "What this step leaves on the surface.", "step": "Ligand's swap with surface hydrogen, on Ge(100)-(2×1), with one H on each dimer atom: AlMe₂(OiPr) monomer swaps Me for the hydrogen of Ge–H", "equation": "Ge–H* + AlMe₂(OiPr) → Ge–Me* + AlHMe(OiPr)", "notation": "A star marks what is bound to the surface. Me is methyl and OiPr is isopropoxo. AlMe₂(OiPr) arrives as a monomer. Such compounds can form dimers or chains, and the energies leave out what it takes to part those.", "molecules": ["AlMe₂(OiPr), isopropoxodimethylaluminium (DMAI)"], "structure_from": "r²SCAN+rVV10 in our DFT code relaxed it, after a search with a learned potential. In that functional the step's energy is +0.14 eV, where a negative one is downhill. That doesn't show that the step occurs, and the product may have lower forms.", "series": ["Core levels after a step on several surfaces: AlMe₂(OiPr) monomer swaps Me for the hydrogen of X–H, changing the surface", "Core levels after a step on Ge(100)-(2×1), with one H on each dimer atom: a precursor of Al swaps Me for the hydrogen of Ge–H, changing the rest of the precursor"], "slab": "The slab was cut from the bulk crystal, with 7 atomic layers and an H-capped back. The lowest 2 layers and their H are held. Here its cell has 56 Ge, 26 H and C in all, on 1.28 nm², which makes 0.78 of the added species per nm².", "definition": "A binding energy is the energy that takes one electron out of that atom's core shell, with the other electrons relaxed and the nuclei held, as in the main line of an X-ray photoelectron spectrum (XPS). It counts from the clean face's vacuum level, with the substrate's own lines held where they are on the clean face, as spectra are aligned in practice. A measured spectrum counts from the sample's Fermi level, and so lies several eV lower, so it's the distances between the lines here, the substrate's included, that compare with one. A shift is this line less the other, so that a positive one is a higher binding energy. Its initial-state part is the change in the depth of the shell's Kohn–Sham level without a hole, and its final-state part is the rest, which is negative where the hole is better screened. Satellites, multiplets and vibrations are left out.", "method": "Plane-wave PAW DFT in VASP 6.6.1, in r²SCAN, HSE06 and PBEsol, all on that one structure, with a cutoff of 450 eV, real-space projectors, Gaussian smearing of 0.05 eV, a shifted 2×2 mesh, and the Coulomb kernel cut off across the vacuum. The PAW files are Ge_d, H and C. Each energy is the difference of two self-consistent total energies, with and without the hole (ΔSCF). The hole is spherical and has no spin, and the rest of the core is frozen. The runs have no spin. The electron leaves the slab. Our own classical correction turns the thin slab, with a hole in every cell, into a thick solid with one hole. It treats the hole as a charge in a layered dielectric (after Komsa and Pasquarello, Phys. Rev. Lett. 110, 095505, 2013), whose permittivity is the slab's own answer to a field in r²SCAN. With a hole the bands' fillings are held, with few or no empty bands, so VASP's warnings of too few bands and of their order are expected. The energy is minimised until a step gains under 3 meV, or for at most 16 steps (twice, if those still gain over 30), in PBEsol from the ground state's orbitals, and then in each other functional from the last one's. That aims at the state which grows out of the ground state, though where the hole pulls an empty level down, electrons can drift into it. Ge's 3d shell is in the valence, so a hole in its 3p shell stands in for one in 3d. HSE06 took one point of that mesh, plus r²SCAN's change from there to the whole mesh. Charges are Bader's, from critic2, and count the hole's own. They're only a rough guide to a shift, since a hole makes its atom's basin swell, and the border between two atoms of one element moves easily. So a species' gain of Bader electrons overstates what the hole draws from the slab, most of all where its atom is bonded to the surface. A bond here is a distance within about 0.4 Å of the sum of two covalent radii.", "scale": "The calculation gives only differences, so each functional is made to match one measured line of each element, which no shift depends on: C 1s at 290.84 eV in CH4 gas (as given by Wang and Chong, 2025); Ge 3d5/2 at 36.85 eV in GeH4 gas (our estimate from the unresolved doublet's 36.9 eV in Perry and Jolly, 1973, on a later calibration).", "known_errors": "Our lab check was on bare and ended faces of Si, Ge, diamond and SiC, small organic molecules on Si and Ge, and bare III–V faces. r²SCAN missed 31 measured shifts between two lines of one element in one sample by 0.12 eV on average, or 25% of their mean size (HSE06 by 0.12 eV and PBEsol by 0.14 eV), and by 0.6 at most, and had the right sign in 24 of the 25 of 0.2 eV or more. It missed 6 distances between lines of unlike elements by 0.17 eV on average, or 0.06% (HSE06 by 0.16 eV and PBEsol by 0.24 eV), and by 0.3 at most. In a change of those from one species or surface to another it missed by 0.23 eV, or 25% of the changes' mean size. That met our own marks. On the molecules by which we chose the PAW files, r²SCAN's shifts differed on average from those of all-electron PySCF, whose whole core relaxes, by 0.05 eV for C (1%; 10 molecules; 0.03 eV in the final-state part alone) and 0.04 eV for Ge (1%; 5 molecules; 0.10 eV in the final-state part alone). In tests on a few insulators and semiconductors, a line moved by 0.03 eV on average and 0.16 at most with the holes twice as far apart, at the same coverage (21 holes, in PBEsol); by 0.03 eV on average and 0.10 at most with a thicker slab (9 holes, in PBEsol); by 0.01 eV on average and 0.08 at most with a finer k-mesh (15 holes, in PBEsol); by 0.03 eV on average and 0.13 at most with a cutoff of 600 eV and exact projectors (9 holes, in r²SCAN). No shift of a surface species from a free molecule was checked against measurements, and such a one also has the error of the face's vacuum level. The lines are for this coverage, and include the field of the species in the other cells. In three PBEsol tests outside metals, a quarter of the coverage moved a line by 0.14 to 0.37 eV, or 14 to 27% of the species' change to the vacuum level. A line also depends on its structure: bonds 0.02 Å shorter moved one molecule's Hf 4f by 0.22 eV.", "substrate": {"about": "Its own lines are of a hole on one atom near the clean slab's middle, which is only 4 Å under its outermost atoms, moved by their initial-state shifts to the mean of that element's atoms there.", "binding_energy_eV": {"Ge 3d5/2": {"r²SCAN": 33.66, "HSE06": 33.71, "PBEsol": 33.7}}, "standard_deviation_of_those_atoms'_levels_in_r²SCAN_eV": {"Ge": 0.12}, "electronic_permittivity_in_the_slab's_middle_in_r²SCAN": 15.1, "change_of_the_vacuum_level_from_the_clean_face's_in_r²SCAN_eV": -0.14}, "lines": [{"line": "C 1s", "atom": "C1", "which_is": "C in CH3, bonded to 3 H, and to Ge of the surface", "atoms_like_it_with_itself": 1, "bond_lengths_ang": {"H": [1.09, 1.09, 1.09], "surface Ge": [1.97]}, "height_over_the_clean_face's_outermost_heavy_atom_ang": 1.9, "binding_energy_eV": {"r²SCAN": 288.66, "HSE06": 288.66, "PBEsol": 288.67}, "shifts": [{"from": "free AlMe2(OiPr)'s C bonded to 3 H and Al", "eV": {"r²SCAN": -0.92, "HSE06": -0.96, "PBEsol": -1.0}, "initial-state_part_in_r²SCAN_eV": 1.22, "final-state_part_in_r²SCAN_eV": -2.14}], "in_r²SCAN": {"bader_charge_without_and_with_the_hole_e": [-0.37, -1.2], "species'_gain_of_bader_electrons_with_the_hole": 0.47, "correction_for_the_hole's_images_already_included_eV": 2.53}}, {"line": "Ge 3d5/2", "atom": "Ge2", "which_is": "surface Ge bonded to 3 Ge, and to C of the species", "atoms_like_it_with_itself": 1, "bond_lengths_ang": {"Ge": [2.45, 2.45, 2.5], "species C": [1.97]}, "height_over_the_clean_face's_outermost_heavy_atom_ang": 0.0, "binding_energy_eV": {"r²SCAN": 33.79, "HSE06": 33.84, "PBEsol": 33.82}, "shifts": [{"from": "the substrate's own line", "eV": {"r²SCAN": 0.13, "HSE06": 0.13, "PBEsol": 0.12}, "initial-state_part_in_r²SCAN_eV": -0.05, "final-state_part_in_r²SCAN_eV": 0.18}], "in_r²SCAN": {"bader_charge_without_and_with_the_hole_e": [0.4, 0.07], "correction_for_the_hole's_images_already_included_eV": 2.19}}], "agreement_of_the_functionals": {"shifts_whose_sign_they_agree_on": 2, "shifts_whose_sign_they_disagree_on": 0, "their_mean_span": "0.05 eV, or 9% of the shifts' mean size"}, "clean_face's_top_atoms'_binding_energies_in_r²SCAN_eV": ["Ge bonded to H and 3 Ge, 0.0 Å deep: 33.81", "Ge bonded to 4 Ge, 1.3 Å deep: 33.65"], "structure": {"about": "In Å, with z along the outward normal. The atoms with lines are numbered, and the rest of the species and the slab's nearest atoms follow.", "cell_ang": [[11.313, 0.0, 0.0], [0.0, 11.313, 0.0], [0.0, 0.0, 22.0]], "atoms": ["C1 0.00 0.00 0.00", "Ge2 0.50 -0.50 -1.84", "H -0.39 -0.87 0.52", "H -0.77 0.78 -0.03", "H 0.88 0.38 0.53", "Ge -1.35 -1.47 -3.13", "Ge 1.47 1.35 -3.13", "Ge 2.27 -2.27 -1.87", "H -3.01 3.01 -0.43", "H -2.70 -2.96 -0.43", "H 2.96 2.70 -0.43", "H 2.65 -2.65 -0.43"]}, "run_times": ["the ground state of a slab in VASP, in PBEsol and then r²SCAN, with its answer to a field (83 atoms): 1,281 s on 16 vCPUs (AMD EPYC).", "the ground state of a slab in VASP, in PBEsol and then r²SCAN and then HSE06 (83 atoms): 1,793 s on 16 vCPUs (Intel Xeon).", "a core hole of a slab in VASP, in PBEsol and then r²SCAN, 2 runs (83 atoms): 484 to 678 s each on 16 vCPUs (AMD EPYC, Intel Xeon).", "a core hole of a slab in VASP, in PBEsol and then r²SCAN and then HSE06, 2 runs (83 atoms): 1,144 to 1,332 s each on 16 vCPUs (AMD EPYC, Intel Xeon)."]}